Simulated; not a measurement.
{"formula": "ZnMn2GeO6", "space_group": "R3", "property": "lattice thermal conductivity", "of": {"temperature_K": 300}, "method": {"name": "the phonons' Boltzmann equation with three-phonon, four-phonon and isotope scattering but none by spins, and wave-like tunnelling between branches, on forces from r²SCAN+U", "program": "The DFT code, phono3py 4.13 and FourPhonon 1.3, with our own scripts for the force constants", "known_error": "In our test of r²SCAN near 300 K on 44 crystals that are bonded in three dimensions, it lay typically 13% above single crystals' measured values and 50% above polycrystals', and one in ten was off by a factor of 2. None of those was a metal or a magnet, or held hydrogen."}, "notes": ["The crystal is taken as perfectly ordered, and any mixing of its elements on one kind of site, as in a solid solution, would usually lower the conductivity, and greatly if their masses differ widely.", "The conductivity is a mean over directions, for the perfect lattice as it is at 0 K, whether or not that survives to this temperature.", "The force constants were fitted to the forces in 142 randomly displaced supercells, with Born charges found by perturbation theory with PBEsol+U, on the crystal as relaxed in that, with a U of 3.9 eV on Mn.", "The forces are those of the ferromagnetic state that was calculated, at 0 K. Heat that the spins carry is left out, and so is their scattering of phonons. That scattering would lower the lattice's part, above all where the spins are disordered. In our test at 300 K, MnF₂, MnO and MnTe, and NiO and Fe₂O₃ with a U, came out at 0.7 to 1.4 times their measured conductivities, but Cr₂O₃ at 3.4 times.", "The strongest bonds set the cubic forces' share, which says little of a loosely held atom.", "The carriers' medians are weighted by the heat that each mode carries, and that of the free path needn't be the product of the other two. These medians follow whichever modes still carry the heat, so more scattering can raise them.", "Branches are counted from the lowest at each wavevector.", "The phonons' mesh has 1,089 wavevectors, and a listed mode's share of the heat is that of all its equivalent wavevectors together. The modes nearest Γ also stand for the longer waves that the mesh misses, so their shares, and those of the lowest frequencies, depend on the mesh.", "Tunnelling between branches is in the conductivity, and is left out of the shares of the heat and of the medians.", "An element's sites are numbered in the order in which the structure lists them.", "The heat capacity and the diffusivity too are the vibrations' alone.", "Wavevectors q are in the reciprocal axes of the conventional cell.", "The remaining notes are on the crystal's structure and ground state.", "In our tests on oxides, the gap in r²SCAN with a U missed measured ones by 0.5 eV on average, and was about as often too wide as too narrow.", "r²SCAN+U can choose the wrong magnetic order, or give one to a crystal that really has none."], "structure": {"cell": {"a": 5.006, "c": 14.034}, "sites": [["Zn", "3a", 0, 0, 0], ["Mn", "3a", 0, 0, 0.2114], ["Mn", "3a", 0, 0, 0.7312], ["Ge", "3a", 0, 0, 0.5273], ["O", "9b", 0.0116, 0.3789, 0.7954], ["O", "9b", 0.043, 0.6917, 0.2806]], "relaxed_in": "r²SCAN+U (U = 1.7 eV on Mn)", "starting_structure": "a calculated one from the Alexandria database"}, "values": {"conductivity_W_per_m_K": 6.6, "conductivity_by_axis_W_per_m_K": {"a": 7.5, "b": 7.5, "c": 4.9}, "isotopically_pure_conductivity_W_per_m_K": 6.7, "conductivity_in_100_nm_grains_W_per_m_K": 4.2, "conductivity_by_axis_within_one_100_nm_grain_W_per_m_K": {"a": 4.8, "b": 4.8, "c": 3.1}, "frequency_below_which_heat_is_carried_in_100_nm_grains_cm-1": {"50%": 84, "90%": 225}, "percent_of_heat_by_the_lowest_three_branches_in_100_nm_grains": 75, "lattice_thermal_diffusivity_mm2_per_s": 2.2, "isochoric_heat_capacity_MJ_per_m3_K": 3.07, "heat_carriers": {"median_free_path_nm": 46, "median_speed_km_per_s": 3.6, "median_lifetime_ps": 11, "percent_of_heat_capacity_that_carries_half_the_heat": 0.53}, "frequency_below_which_heat_is_carried_cm-1": {"50%": 63, "90%": 182}, "percent_of_heat_by_frequency_cm-1": {"0 to 50": 24, "50 to 100": 54, "100 to 150": 10, "150 to 200": 5, "200 to 250": 3, "250 to 300": 1, "over 300": 4}, "percent_of_heat_by_branch": {"1": 22, "2": 40, "3": 22, "4": 2, "5": 2, "6": 2, "7 to 30": 9}, "modes_that_carry_the_most_heat": [{"branch": 3, "at": "q = (1/11, 0, 0)", "equivalent_wavevectors": 6, "frequency_cm-1": 53, "speed_km_per_s": 7.5, "lifetime_ps": 27, "percent_of_heat": 8.7}, {"branch": 2, "at": "q = (1/11, 0, 0)", "equivalent_wavevectors": 6, "frequency_cm-1": 28, "speed_km_per_s": 4.1, "lifetime_ps": 75, "percent_of_heat": 7.4}, {"branch": 2, "at": "q = (1/11, 0, 1/3)", "equivalent_wavevectors": 6, "frequency_cm-1": 41, "speed_km_per_s": 3.9, "lifetime_ps": 47, "percent_of_heat": 4.1}, {"branch": 2, "at": "q = (0, 1/11, 1/3)", "equivalent_wavevectors": 6, "frequency_cm-1": 41, "speed_km_per_s": 3.9, "lifetime_ps": 46, "percent_of_heat": 4.0}, {"branch": 3, "at": "q = (0, 0, 1/3)", "equivalent_wavevectors": 2, "frequency_cm-1": 52, "speed_km_per_s": 6.4, "lifetime_ps": 30, "percent_of_heat": 3.2}, {"branch": 2, "at": "q = (1/11, 1/11, 0)", "equivalent_wavevectors": 6, "frequency_cm-1": 50, "speed_km_per_s": 4.0, "lifetime_ps": 39, "percent_of_heat": 2.9}, {"branch": 1, "at": "q = (0, 1/11, 1/3)", "equivalent_wavevectors": 6, "frequency_cm-1": 39, "speed_km_per_s": 4.0, "lifetime_ps": 27, "percent_of_heat": 2.5}, {"branch": 3, "at": "q = (1/11, 0, 1/3)", "equivalent_wavevectors": 6, "frequency_cm-1": 70, "speed_km_per_s": 6.5, "lifetime_ps": 8.1, "percent_of_heat": 2.0}], "heat_capacity_weighted_anharmonic_linewidth_percent_of_frequency": 1.8, "cubic_forces_at_classical_thermal_displacements_percent_of_harmonic": 14, "four_phonon_percent_of_heat_carrying_phonons_scattering": 9, "tunnelling_percent_of_conductivity": 5}, "ground_state": {"method": "r²SCAN+U", "program": "dft", "energy_above_hull_meV_per_atom": 43, "magnetic_order": "ferromagnetic"}, "notes_on_the_results": {"notes": ["The conductivity would be 10% higher without four-phonon scattering, and 1% lower in the relaxation-time approximation.", "Our own correction for the longest sound waves, which phono3py's mesh samples poorly, gives 14% of the conductivity.", "The grains' walls are taken to scatter every phonon. The conductivity in grains includes 0.33 W/(m K) of tunnelling, which was calculated again with the walls' scattering added to the modes' widths. The values by axis within one grain include tunnelling.", "Tunnelling isn't calculated again for the mean values without four-phonon scattering and with one isotope of each element, but is held at 0.32 W/(m K).", "By the fitted force constants, the lowest optical mode at Γ is 122 cm⁻¹, moving the atoms mostly along c, with 77% of its kinetic energy on Zn; and the lowest mode of the waves that double the cell, at q = (0, 0, 3/2), is 78 cm⁻¹, moving the atoms mostly perpendicular to c, with 29% of its kinetic energy on O (16% on O1 and 14% on O2), 29% on Ge, 23% on Mn (19% on Mn1) and 19% on Zn. A mode can be low because its atoms are heavy, so these shares needn't show which atom is held most loosely.", "A separate calculation of its harmonic spectrum, by frozen waves, found no imaginary mode at its own wavevectors.", "The remaining notes are on the crystal's structure and ground state.", "The gap depends on the magnetic order: on the k-points of the final runs in r²SCAN+U, an order with opposed spins at +0.6 meV per Mn has a gap about 0.4 eV wider than the given order's."]}, "run_times": {"this_property": ["Drawing of randomly displaced supercells: 2 s on 4 vCPUs (AMD EPYC).", "r²SCAN+U single point, 146 runs (spin-polarised): from 10 s (30 atoms, 18 k-points) to 54 s (50 atoms, 50 k-points) on 16 vCPUs (AMD EPYC), summing to 42 min.", "PBEsol+U single point, 3 runs (10 atoms, spin-polarised): from 8 s (98 k-points) to 20 s (8×8×8 k-mesh) on 4 vCPUs (AMD EPYC), summing to 46 s.", "PBEsol+U relaxation (10 atoms, 98 k-points, spin-polarised, 6 steps): 19 s on 4 vCPUs (Intel Xeon).", "PBEsol+U relaxation (10 atoms, 200 k-points, spin-polarised, 2 steps): 7 s on 16 vCPUs (AMD EPYC).", "PBEsol+U single point with band energies (10 atoms, 432 k-points, bands at 249 k-points, spin-polarised): 22 s on 16 vCPUs (AMD EPYC).", "PBEsol+U single point with band energies, 2 runs (10 atoms, 432 k-points, spin-polarised): 26 s (bands at 52 k-points) and 34 s (bands at 30 k-points) on 4 vCPUs.", "PBEsol+U DFPT permittivity and Born charges with their ground state (10 atoms, 6×6×6 k-mesh, further k-points of its own for the field's response, spin-polarised): 38 s on 16 vCPUs (AMD EPYC).", "phono3py and FourPhonon, phonon Boltzmann transport with three-phonon scattering and randomly sampled four-phonon processes, after a fit of force constants to given forces (10 atoms, 1,089 three-phonon q-points): 4.1 min on 16 vCPUs (Intel Xeon).", "Together these used 13 vCPU-hours."]}}